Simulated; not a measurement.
{"formula": "BaGeTeO6", "space_group": "P312", "property": "point defect", "of": {"defect": "interstitial H"}, "method": {"name": "HSE06 supercell at one k-point, with the atoms held where r²SCAN left them after a search in PBEsol, and corrected for its size", "program": "VASP 6.6.1, with our DFT code for the band gap and the permittivities, and pydefect 0.10.1 for the correction"}, "notes": ["Charges from +1 to −1 were calculated, in a supercell of 72 atoms whose images lie 10.2 Å apart. There, at one mean-value k-point, away from Γ, VASP relaxed ten defect structures with PBEsol, and then, with r²SCAN, the best at each charge that the defect held. A relaxation stops, often at its first step in the second functional, once it is predicted to gain under 4 meV more in the first or 8 meV in the second, and that gain is counted. One that runs out of steps may have up to 50 meV left. The size correction (after Kumagai and Oba) uses a static permittivity of 7.8 to 10.6 by axis.", "VASP then ran HSE06 on three of the defect's structures and on the perfect cell, with the atoms held. Those are the states that were stable in r²SCAN or might become so, and the hybrid hasn't tested any other charge. The valence-band top is the perfect cell's highest level, moved by r²SCAN's step from its k-point to the true top, and the gap of 5.0 eV is HSE06's by our DFT code. These values leave out spin–orbit coupling, which hardly changes the ground state's gap.", "Only its likeliest places were calculated, so a lower one may have been missed. Only the nearest neighbours are listed, so longer bonds may be left out.", "The remaining notes are on the crystal's structure and ground state.", "The gap in r²SCAN is typically 20 to 30% too narrow, by our tests."], "caution": "Some of these results are doubtful; see the notes after them.", "structure": {"cell": {"a": 5.11, "c": 5.848}, "sites": [["Ba", "1a", 0, 0, 0], ["Ge", "1d", "1/3", "2/3", 0.5], ["Te", "1f", "2/3", "1/3", 0.5], ["O", "6l", 0.0039, 0.3885, 0.6856]], "relaxed_in": "r²SCAN", "starting_structure": "a calculated one, made by putting other elements into a structure from the Materials Project or the Crystallography Open Database and relaxing it with the learned potential PET-OMat"}, "values": {"host_band_gap_eV": 5.03, "stable_charges": [1, -1], "transition_levels": [{"charges": "+1/-1", "above_valence_band_eV": 4.03, "below_conduction_band_eV": 1.0}]}, "ground_state": {"method": "r²SCAN", "program": "our DFT code", "energy_above_hull_meV_per_atom": 0, "magnetic_order": "none"}, "notes_on_the_results": {"notes": ["As the Fermi level rises through the gap, the defect's charge goes from +1 to −1. (+1/−1) lies 4.03 eV above the valence-band top and 1.00 eV below the conduction-band bottom. It takes more than one electron at once (negative U), and there the charge 0 lies 0.12 eV higher.", "Counting from the valence-band top, the study from r²SCAN's energies, in the same gap, has (+1/−1) at 4.05 eV.", "At a charge of +1, it has 1 O at 0.99 Å. At a charge of −1, it has 1 O at 0.98 Å, and one O atom has moved 0.8 Å towards it.", "HSE06 often makes so wide a gap too narrow, by a few tenths of an eV or, in the widest, by over 2 eV, so levels may lie further from one edge or both than is given, and one just inside the true gap may be missed.", "Another form of this crystal is 3 meV per atom lower, so this one may be unstable to a distortion that this supercell can't hold."], "on_the_method": {"known_error": "This sort of defect wasn't checked systematically, but donors' levels deeper than 0.1 eV were 0.3 eV from measured ones on average, and anion vacancies' 0.5 eV."}}, "run_times": {"this_property": ["Our DFT code, r²SCAN single point (9 atoms, 81 k-points): 8 s on 4 vCPUs (Intel Xeon).", "Our DFT code, HSE06 single point with band energies (9 atoms, 4×4×4 k-mesh, bands at 1 k-point): 23 s on 16 vCPUs (AMD EPYC).", "Our DFT code, r²SCAN single point with band energies (9 atoms, 180 k-points, bands at 4 k-points): 15 s on 4 vCPUs (AMD EPYC).", "Our DFT code, r²SCAN DFPT Γ-point phonons, permittivity and Born charges with their ground state (9 atoms, 81 k-points, further k-points of its own for the field's response): 20 s on 16 vCPUs (AMD EPYC).", "pydefect, finite-size charge corrections, 12 runs: 2 to 4 s each on 4 vCPUs, summing to 32 s.", "Its runs, timed or not, include those on the perfect crystal, and the semilocal search for the defect's structures."]}}